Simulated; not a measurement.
{"formula": "Nb6MnRu", "space_group": "I4/mmm", "property": "magnetocrystalline anisotropy and orbital moments", "method": {"name": "r²SCAN with spin–orbit coupling, in the projected form, by second variation, summed by tetrahedra", "program": "dft", "known_error": "On 20 ferromagnetic metals in our tests, given their measured structures and orders, it had the measured easy direction for 16 and the anisotropy constant within a factor of two for 10, but another order can reverse its sign. r²SCAN has no unique form for spins that can tilt. On 60 random magnets with small cells, in the DFT code but with smearing, older PAW data and coarser k-meshes, the spin–orbit part in its multicollinear form, which we trust less, differed from the projected form's by a median of 21%, and had the other sign for 6. In the projected form, second variation came within 10% of self-consistent runs for 56 of the 58 of those that had both."}, "notes": ["The anisotropy is for 0 K, and includes the dipolar energy. We haven't tested the orbital moments against measurements.", "An element's sites are numbered as they come in the structure.", "The remaining notes are on the crystal's structure and ground state.", "r²SCAN can give a metal moments that are too large, or that the real one lacks, and can choose the wrong order."], "caution": "Some of these results are doubtful; see the notes after them.", "values": {"anisotropy_constant_MJ_per_m3": 0.029, "anisotropy_energy_meV_per_magnetic_atom": 0.024, "easy_axis": "c", "direction_is_clear_of_the_k_point_error": false, "orbital_moments_μB": {"spins along c": {"Nb2": -0.017, "Mn": 0.008, "Ru": 0.015}, "spins along a": {"Nb2": -0.014, "Mn": 0.007, "Ru": 0.01}}}, "structure": {"cell": {"a": 4.571, "c": 12.876}, "sites": [["Nb", "4e", 0, 0, 0.2468], ["Nb", "8g", 0, 0.5, 0.1219], ["Mn", "2a", 0, 0, 0], ["Ru", "2b", 0, 0, 0.5]], "relaxed_in": "r²SCAN", "starting_structure": "a calculated one from the Alexandria database"}, "ground_state": {"method": "r²SCAN", "program": "dft", "energy_above_hull_meV_per_atom": 55, "magnetic_order": "antiferromagnetic"}, "notes_on_the_results": {"notes": ["In the calculated order, spins are parallel out to 6.47 Å, and opposed in all of the Mn–Mn pairs at 7.20 Å and in none at 9.14 Å. The real crystal's pattern can be another.", "Spin–orbit coupling is added to the collinear state by second variation. In r²SCAN the spin moments within atomic spheres are Nb2 ±0.30, Mn ±2.97, Ru ±0.23 μB. The magnetic atoms are taken to be those of Mn.", "The easy axis comes out as c. Spins at right angles to it, along a, cost 0.0244 meV per magnetic atom more, so K = 0.0290 MJ/m³, to within about 0.0398 from the k-points and how they are summed. K is too near its error, so which direction is easier isn't settled.", "In meV per magnetic atom, the energy along a less that along c is made of +0.0316 from spin–orbit coupling in second variation with smearing, +0.0090 from removing the smearing and −0.0163 from the dipolar fields between the atoms (without a sample's shape). Half the change in each element's spin–orbit energy is Nb +0.1838, Mn +0.1049, Ru −0.2416. That splits what two elements cause together equally between them, and would add up to the first part if second order were exact.", "Orbital moments are means over a site's atoms, projected on orthogonalised (Löwdin) atomic orbitals, in second variation, and positive where parallel to the atom's spin.", "The elements' parts nearly cancel, so second variation may be far off a self-consistent result.", "The dipolar part is summed over the spin density of the run without spin–orbit coupling. It leaves out each atom's field on itself, taking an atom to be all the points that lie nearest to it.", "In its projected form, r²SCAN sees the spin density only along the direction that is being tested, so a tilt of the spins away from that direction has no exchange field.", "The finest k-mesh has 1,024 points. The directions' energies are summed on it by tetrahedra, which have no smearing but converge more slowly with the k-mesh. The density, the spin and orbital moments and the elements' shares have a Gaussian smearing of 0.1 eV. The PAW data and the cutoff, of 528 eV, are the defaults of the DFT code."]}, "run_times": {"this_property": ["r²SCAN single point (16 atoms, 128 k-points, spin-polarised): 32 s on 4 vCPUs (Intel Xeon).", "NumPy and SciPy, dipolar sum over the spin density: 10 s on 4 vCPUs (Intel Xeon).", "r²SCAN single point with force-theorem magnetic anisotropy, continued from the converged state, 2 runs (16 atoms, 128 k-points, spin-polarised): 1.8 min and 5.2 min (1,024-point k-mesh for the non-self-consistent bands) on 4 vCPUs (Intel Xeon).", "Together these used 31 vCPU-minutes."]}}